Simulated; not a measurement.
{"formula": "Zr3TiSb2", "space_group": "Immm", "property": "magnetic ground state among collinear orders", "method": {"name": "r²SCAN", "program": "dft", "known_error": "On metals with no moment on V to Ni or in an f shell in our tests, it told rightly whether a magnet has a net moment or is an antiferromagnet in 4 of 7, gave moments to 7 of 18 that have no magnetic order, and made weak magnets' moments several times too large. Its competing phases and elements may have used any of our builds. Put on one zero, their energies agreed within 0.13 meV per atom in nine of ten, but about one magnetic run in fifty ended in another state."}, "notes": ["The moments are spins alone, and a site's is that within a sphere whose radius is about 0.4 of its atom's shortest bond.", "A label such as Zr2 counts that element's sites, in the structure's order.", "The values with spin–orbit coupling rest on a further run, with no atom moved and the spins started along c. All the others leave it out."], "caution": "Some of these results are doubtful; see the notes after them.", "values": {"magnetic_order": "antiferromagnetic", "kind_of_order_is_decided_in_this_method": true, "net_moment_μB_per_formula_unit": 0.0, "site_moments_μB": {"Zr2": [0.04, -0.04], "Ti": [0.82, -0.82]}, "with_spin_orbit": {"sizes_of_spin_moments_μB": {"Ti": 0.82}}, "without_it_on_the_same_k_points": {"sizes_of_spin_moments_μB": {"Ti": 0.82}}, "list_of_orders": [{"order": "the ground state's order (spins opposed in all of the Ti–Ti pairs at 3.94 Å, none at 4.17 Å and half at 8.39 Å)", "energy_meV_per_magnetic_atom": -56}, {"order": "spins opposed in none of the Ti–Ti pairs at 3.94 Å, all at 4.17 Å and half at 8.39 Å", "energy_meV_per_magnetic_atom": -32}, {"order": "parallel spins (0.2 μB on Ti)", "energy_meV_per_magnetic_atom": -7.3}, {"order": "spins opposed in none of the Ti–Ti pairs at 3.94 Å, none at 4.17 Å and all at 8.39 Å (0.2 μB on Ti)", "energy_meV_per_magnetic_atom": -7.0}, {"order": "no moments", "energy_meV_per_magnetic_atom": 0}]}, "structure": {"cell": {"a": 3.953, "b": 4.213, "c": 15.644}, "sites": [["Zr", "2a", 0, 0, 0], ["Zr", "4j", 0.5, 0, 0.176], ["Ti", "2c", 0.5, 0.5, 0], ["Sb", "4j", 0.5, 0, 0.3645]], "relaxed_in": "r²SCAN", "starting_structure": "a calculated one from the Alexandria database"}, "ground_state": {"method": "r²SCAN", "program": "dft", "energy_above_hull_meV_per_atom": 0}, "notes_on_the_results": {"notes": ["By their coarse meshes of k-points, the list's energies can be several meV off.", "Spins are opposed in all of the Ti–Ti pairs at 3.95 Å and in none at 4.21 Å. The spins form alternating (101) layers, 3.8 Å apart. Only some starts reach its moments, and DFT often gives such a metal moments that the real one lacks, so this one's may not be real.", "This is the lowest state found from eight collinear starts. The list's distances and energies, per Ti, are from rougher runs with fewer k-points, on the structure relaxed from parallel spins. With the full k-points, and relaxed only where that promised a gain, this state lies 63 meV per Ti below parallel spins."]}}